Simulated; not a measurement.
{"formula": "CaY2F8", "space_group": "Fmm2", "property": "band gap under pressure", "method": {"name": "r²SCAN, from cells of slightly less and more volume with the shape and atoms relaxed, at 0 K", "program": "dft", "known_error": "In our tests of r²SCAN on nine mostly stiff crystals without moments, the gap's dE/d ln V was on average 1.0 eV from the measured one and its dE/dP 7 meV per GPa, though a soft crystal's error per GPa can be many times that."}, "notes": ["The remaining notes are on the crystal's structure and ground state.", "The gap of a halide in r²SCAN is typically 25 to 35% too narrow, by our tests."], "caution": "Some of these results are doubtful; see the notes after them.", "values": {"gap_slope_with_pressure_meV_per_GPa": 46.3, "gap_slope_with_log_volume_eV": -3.58, "least_direct_gap_slope_with_log_volume_eV": -3.42, "hydrostatic_bulk_modulus_GPa": 77.3}, "structure": {"cell": {"a": 7.135, "b": 10.721, "c": 8.369}, "sites": [["Ca", "4a", 0, 0, 0], ["Y", "8c", 0, 0.1791, 0.4068], ["F", "4a", 0, 0, 0.2593], ["F", "4a", 0, 0, 0.5527], ["F", "8c", 0, 0.2281, 0.1462], ["F", "16e", 0.1922, 0.1404, 0.8957]], "relaxed_in": "r²SCAN", "starting_structure": "a calculated one from the Alexandria database"}, "ground_state": {"method": "r²SCAN", "program": "dft", "energy_above_hull_meV_per_atom": 52, "band_gap_eV": 8.11, "magnetic_order": "none"}, "notes_on_the_results": {"notes": ["With 2% less and more volume (steps of 0.02 in ln V), and the shape and atoms relaxed, the pressure changes by +1.59 and −1.50 GPa, which is a bulk modulus of 77.3 GPa. Each 1% of volume changes a by 0.34%, b by 0.26% and c by 0.39%.", "The r²SCAN gap changes by +70 meV when squeezed and by −73 meV when stretched, so dE/d ln V is −3.58 eV and dE/dP is 46.3 meV per GPa.", "The least direct gap changes by +67 meV when squeezed and by −70 meV when stretched, so its dE/d ln V is −3.42 eV and its dE/dP is 44.2 meV per GPa.", "In this method a strain lowers the structure's energy, so it is mechanically unstable, and these results are for it with its symmetry kept."]}, "run_times": {"this_property": ["r²SCAN relaxation in a fixed cell, 6 runs (11 atoms, 245 k-points): from 7 s (1 step) to 17 s (4 steps) on 16 vCPUs (AMD EPYC), summing to 77 s.", "r²SCAN single point with band energies, 3 runs (11 atoms, bands at 34 k-points): from 12 s (4×4×4 k-mesh) to 15 s (75 k-points) on 4 vCPUs (AMD EPYC), summing to 42 s.", "Together these used 23 vCPU-minutes."]}}